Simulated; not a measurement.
{"formula": "Na4Sn4(C2O4)3F6", "space_group": "P-1", "property": "elastic stiffness", "method": {"name": "r²SCAN, from the stresses under strains of about 1% with the atoms relaxed, at 0 K", "program": "dft", "known_error": "In our tests of r²SCAN on semiconductors and insulators without moments, the bulk modulus was typically 6% from the measured one (167 crystals), and the shear modulus 4%, mostly too high (57)."}, "notes": ["The constants are the independent ones, in Voigt's notation, with x along a and y in the plane of a and b.", "The first three moduli are a polycrystal's, as Hill's means of Reuss's and Voigt's bounds, and they give the sound speeds and the Debye temperature. The hydrostatic bulk modulus is a single crystal's, in the limit of zero pressure. The minimum conductivity is Cahill's estimate of what vibrations alone would carry in the same solid fully disordered, at high temperature, and isn't the crystal's.", "An elastically stable crystal can still have unstable vibrations.", "The values leave out spin–orbit coupling.", "The remaining notes are on the crystal's structure and ground state.", "The gap in r²SCAN is typically 20 to 30% too narrow, by our tests."], "caution": "Some of these results are doubtful; see the notes after them.", "values": {"bulk_modulus_GPa": 22.1, "shear_modulus_GPa": 12.5, "young_modulus_GPa": 31.6, "poisson_ratio": 0.26, "elastically_stable": true, "elastic_constants_GPa": {"C11": 79.9, "C12": 19.4, "C13": 13.7, "C22": 39.5, "C23": 11.4, "C33": 32.8, "C44": 8.6, "C55": 12.6, "C66": 21.3, "C14": 12.1, "C15": 12.1, "C16": 3.9, "C24": 2.0, "C25": 2.2, "C26": 0.8, "C34": 2.9, "C35": 6.0, "C36": 1.6, "C45": 0.0, "C46": 2.0, "C56": 7.9}, "density_g_per_cm3": 3.55, "hydrostatic_bulk_modulus_GPa": 17.3, "bulk_modulus_bounds_GPa": [17.3, 26.8], "shear_modulus_bounds_GPa": [9.4, 15.7], "universal_anisotropy_index": 3.9, "bulk_over_shear_modulus": 1.76, "young_moduli_along_x_y_z_GPa": [43.5, 31.8, 26.1], "linear_compressibilities_along_x_y_z_per_TPa": [15.1, 13.2, 29.3], "longitudinal_sound_speed_km_per_s": 3.3, "transverse_sound_speed_km_per_s": 1.88, "mean_sound_speed_km_per_s": 2.09, "debye_temperature_K": 259, "minimum_lattice_thermal_conductivity_W_per_m_K": 0.68}, "structure": {"cell": {"a": 5.979, "b": 8.754, "c": 9.195, "alpha": 68.66, "beta": 81.16, "gamma": 83.06}, "sites": [["Na", "2i", 0.1471, 0.2584, 0.129], ["Na", "2i", 0.2815, 0.9498, 0.9295], ["Sn", "2i", 0.1512, 0.4276, 0.6889], ["Sn", "2i", 0.1723, 0.8586, 0.3695], ["C", "2i", 0.4041, 0.5023, 0.2209], ["C", "2i", 0.4038, 0.6038, 0.8393], ["C", "2i", 0.4164, 0.0774, 0.483], ["O", "2i", 0.2057, 0.4792, 0.2104], ["O", "2i", 0.2019, 0.578, 0.8286], ["O", "2i", 0.2483, 0.0791, 0.4133], ["O", "2i", 0.4575, 0.1897, 0.5252], ["O", "2i", 0.4639, 0.6026, 0.274], ["O", "2i", 0.4548, 0.7025, 0.8941], ["F", "2i", 0.0663, 0.9588, 0.7512], ["F", "2i", 0.1108, 0.2253, 0.8946], ["F", "2i", 0.3644, 0.9645, 0.1568]], "relaxed_in": "r²SCAN", "starting_structure": "a measured one from the Crystallography Open Database"}, "ground_state": {"method": "r²SCAN", "program": "dft", "energy_above_hull_meV_per_atom": 114, "magnetic_order": "none"}, "notes_on_the_results": {"notes": ["The crystal is so anisotropic that its polycrystal's moduli are only a rough guide."]}, "run_times": {"this_property": ["r²SCAN relaxation in a fixed cell for the elastic constants, 13 runs (32 atoms, 45 k-points): from 25 s (4 steps) to 91 s (8 steps) on 16 vCPUs, summing to 8.2 min."]}}